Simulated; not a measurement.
{"formula": "WMoSe2S2", "space_group": "P3m1", "property": "relaxed structure and formation energy", "method": {"name": "r²SCAN+rVV10", "program": "our DFT code", "known_error": "On layered crystals in our tests, it missed measured formation enthalpies by 0.08 eV per atom and volumes by 1.9% on average. Its competing phases and elements may have used any of our builds. Put on one zero, their energies agreed within 0.13 meV per atom in nine of ten, but about one magnetic run in fifty ended in another state."}, "notes": ["The values with spin–orbit coupling rest on a further run, with no atom moved. All the others leave it out. In our tests on six compounds, our DFT code and VASP differed by 0.01 eV per atom on average in the coupling's effect on the formation energy.", "The hull is built from a list of measured and predicted phases of these elements, in the same method. Most of those were relaxed by a learned potential and then loosely by DFT, which in a few left the potential's cell as it was.", "In our tests the cohesive energies of 22 transition metals missed by 0.4 eV per atom on average, and a compound carries its elements' errors in proportion.", "A label such as W1 counts that element's sites, in the structure's order.", "The formation energy is relative to bcc W, bcc Mo, trigonal Se and orthorhombic S₈.", "With spin–orbit coupling a gap in r²SCAN+rVV10 is usually too narrow, so it needn't be nearer the real one than the gap without."], "caution": "Some of these results are doubtful; see the notes after them.", "values": {"formation_energy_eV_per_atom": -0.806, "energy_above_hull_meV_per_atom": 29, "cohesive_energy_eV_per_atom": 5.13, "band_gap_eV": 0.58, "gap_is_direct": false, "least_direct_gap_eV": 0.68, "density_g_per_cm3": 7.19, "volume_Å3_per_atom": 19.32, "magnetic_order": "none", "formation_energy_with_spin_orbit_eV_per_atom": -0.793, "band_gap_with_spin_orbit_eV": 0.45, "least_direct_gap_with_spin_orbit_eV": 0.45, "dimensions_of_bonding": 2, "is_polar": true, "nearest_neighbours_Å": {"Mo–S": 2.42, "W–S": 2.42, "Mo–Se": 2.51, "W–Se": 2.52}, "neighbours": {"W1": "6 S at 2.42 Å and 6 W at 3.23 Å [WS₆ trigonal prism]", "W2": "6 Se at 2.52 Å and 6 W at 3.23 Å [WSe₆ trigonal prism]", "Mo1": "6 S at 2.42 Å and 6 Mo at 3.23 Å [MoS₆ trigonal prism]", "Mo2": "6 Se at 2.51 Å and 6 Mo at 3.23 Å [MoSe₆ trigonal prism]", "Se1 and Se2": "3 W at 2.52 Å", "Se3 and Se4": "3 Mo at 2.51 Å", "S1 and S4": "3 W at 2.42 Å", "S2 and S3": "3 Mo at 2.42 Å"}, "lowest_mixture_of_other_formulas": [{"formula": "WS2", "space_group": "P6_3/mmc", "share_of_atoms": 0.5, "formation_energy_eV_per_atom": -0.916, "structure_is_from": "the Materials Project"}, {"formula": "MoSe2", "space_group": "R3m", "share_of_atoms": 0.5, "formation_energy_eV_per_atom": -0.754, "structure_is_from": "the Materials Project"}], "energy_above_that_mixture_meV_per_atom": 29}, "measured": ["Measured on MoW(SeS)2 (alloy, P63/mmc): optical gap 1.74 eV (nanostructure, UV-Vis absorbance)."], "structure": {"cell": {"a": 3.234, "c": 25.594}, "sites": [["W", "1a", 0, 0, 0], ["W", "1b", "1/3", "2/3", 0.2505], ["Mo", "1a", 0, 0, 0.5002], ["Mo", "1b", "1/3", "2/3", 0.7497], ["Se", "1a", 0, 0, 0.1845], ["Se", "1a", 0, 0, 0.3165], ["Se", "1a", 0, 0, 0.684], ["Se", "1a", 0, 0, 0.8154], ["S", "1b", "1/3", "2/3", 0.0602], ["S", "1b", "1/3", "2/3", 0.4402], ["S", "1b", "1/3", "2/3", 0.5603], ["S", "1b", "1/3", "2/3", 0.9398]], "relaxed_in": "r²SCAN+rVV10", "before_relaxation": {"source": "a calculated one from the Alexandria database", "space_group": "P3m1", "cell": {"a": 3.254, "c": 28.869}, "sites": [["W", "1a", 0, 0, 0], ["W", "1b", "1/3", "2/3", 0.2609], ["Mo", "1a", 0, 0, 0.5072], ["Mo", "1b", "1/3", "2/3", 0.7515], ["Se", "1a", 0, 0, 0.2017], ["Se", "1a", 0, 0, 0.32], ["Se", "1a", 0, 0, 0.6926], ["Se", "1a", 0, 0, 0.8103], ["S", "1b", "1/3", "2/3", 0.0537], ["S", "1b", "1/3", "2/3", 0.4537], ["S", "1b", "1/3", "2/3", 0.5607], ["S", "1b", "1/3", "2/3", 0.9463]]}}, "notes_on_the_results": {"notes": ["DFT reaches this structure both by itself and after a learned potential has taken the relaxation's first steps. No distortion of lower symmetry was looked for, except any that an order of spins or orbitals brings, so the crystal may be unstable against one.", "With a gap as narrow as this crystal's, r²SCAN+rVV10 can put the wrong valley lowest, as it does in Ge.", "The crystal's relaxation moved far from the starting structure.", "Through its 6 S, W1 shares edges with 6 W. Through its 6 Se, W2 shares edges with 6 W. Through its 6 S, Mo1 shares edges with 6 Mo. Through its 6 Se, Mo2 shares edges with 6 Mo.", "The strongest bonds, judged by their lengths, form layers, and the shortest contact between those is Se–S at 3.68 Å.", "Another structure of this formula, one from the Materials Project in space group P-3m1, lies 3 meV per atom above the crystal, which counts as a tie, and has nearly the same volume.", "No moments survive from a start with parallel spins.", "The band gap is indirect, from Γ to K. The least direct gap lies at K.", "At its size, the gap in r²SCAN+rVV10 is typically 20 to 40% too narrow, by our tests, and can be under half the real one."]}, "run_times": {"relaxation_and_ground_state": ["The learned potential PET-MAD, first guess at the structure, which DFT may not use (12 atoms): 12 s on 4 vCPUs (AMD EPYC).", "Our DFT code, r²SCAN+rVV10 single point, 5 runs (12 atoms): from 11 s (64 k-points) to 26 s (288 k-points) on 4 vCPUs (AMD EPYC), summing to 88 s.", "Our DFT code, r²SCAN+rVV10 relaxation, 3 runs (12 atoms): from 10 s (144 k-points, 2 steps) to 15 s (144 k-points, 7 steps) on 16 vCPUs (AMD EPYC), summing to 35 s.", "Our DFT code, r²SCAN+rVV10 relaxation, 2 runs (12 atoms): 13 s (49 k-points, 2 steps) and 18 s (36 k-points, 6 steps) on 4 vCPUs (AMD EPYC).", "Our DFT code, r²SCAN+rVV10 single point with band energies, 2 runs (12 atoms, 144 k-points): 11 s (bands at 37 k-points) and 18 s (bands at 122 k-points) on 16 vCPUs (AMD EPYC).", "Our DFT code, r²SCAN+rVV10 single point with band energies (12 atoms, 144 k-points, bands at 21 k-points): 21 s on 4 vCPUs (AMD EPYC).", "Our DFT code, r²SCAN+rVV10+SOC single point with band energies, 2 runs (12 atoms, 64 k-points): 10 s (with a search for the band edges over many further k-points) and 13 s (bands at 9 k-points) on 16 vCPUs (AMD EPYC).", "Together these used 33 vCPU-minutes."]}}